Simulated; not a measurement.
{"material": "amorphous C₇₂B₂₈ at 2.901 g/cm³", "nominal_atomic_percent": {"B": 28.0, "C": 72.0}, "how_its_cells_were_made": "Learned potentials (NEPs) cooled 6 melts of about 100 atoms (starting temperature 4200 to 4800 K) at 9.2 to 39 K/ps, at the stated density. Of several coolings of each, the amorphous one of lowest energy was annealed by the learned potential PET-MAD. The amorphous ones were 6 from NEP89. VASP, in r²SCAN+rVV10 without spin, then relaxed each glass's atoms at 0 K. Springs hindered gas molecules from forming while it was hot. The density is an input. So fast a quench leaves far more dangling bonds than a real film has, and the composition may really crystallise or unmix.", "cell": "Number 1 of 6. One cell's values scatter about the glass's.", "atoms_in_the_cell": {"B": 28, "C": 72}, "structure": {"method": "A learned potential's quench, last relaxed in r²SCAN+rVV10 by our DFT code.", "cubic_cell_side_angstrom": 8.743, "positions_angstrom": {"B": [[1.31, 7.59, 2.51], [1.72, 3.35, 4.7], [2.88, 1.92, 8.35], [6.24, 6.02, 7.13], [1.03, 4.16, 7.06], [5.55, 4.74, 3.57], [6.87, 7.76, 6.49], [4.53, 8.33, 6.33], [6.28, 3.32, 1.54], [5.94, 0.33, 4.38], [7.81, 0.98, 3.62], [0.29, 6.28, 5.64], [3.12, 4.16, 5.8], [2.1, 0.57, 6.33], [7.0, 1.97, 8.55], [1.0, 6.0, 7.68], [4.57, 2.0, 0.24], [1.65, 5.34, 1.16], [5.45, 6.12, 5.49], [2.9, 7.09, 0.95], [2.98, 3.26, 1.86], [0.09, 8.47, 6.61], [3.32, 1.47, 5.36], [1.06, 3.69, 2.61], [7.23, 2.49, 5.83], [7.44, 5.73, 0.91], [3.91, 8.25, 2.78], [0.13, 3.49, 0.11]], "C": [[0.01, 5.21, 6.6], [7.59, 8.06, 1.8], [7.84, 0.87, 2.01], [5.64, 2.23, 7.75], [5.78, 1.56, 6.39], [4.86, 2.05, 2.86], [3.36, 8.6, 5.38], [8.29, 8.28, 4.23], [3.1, 0.72, 2.0], [0.46, 0.71, 4.43], [0.53, 1.0, 8.7], [7.04, 2.21, 4.26], [0.71, 8.44, 8.04], [5.49, 8.01, 3.41], [5.51, 7.46, 8.58], [0.24, 3.85, 3.98], [4.33, 7.65, 7.74], [0.56, 0.99, 5.86], [5.31, 4.86, 7.99], [5.93, 0.14, 5.94], [1.93, 3.21, 6.31], [8.15, 6.09, 3.21], [2.48, 4.89, 4.69], [3.51, 6.41, 7.41], [6.8, 7.47, 8.06], [2.57, 2.0, 6.83], [2.51, 2.02, 4.03], [3.4, 2.08, 2.79], [0.46, 7.15, 0.01], [8.47, 1.92, 6.52], [5.54, 1.9, 4.1], [6.19, 7.77, 2.16], [3.21, 8.25, 8.59], [5.42, 1.94, 1.59], [4.38, 5.8, 3.1], [3.34, 7.66, 4.25], [3.37, 0.78, 0.51], [8.54, 2.03, 7.98], [3.3, 3.14, 0.4], [7.44, 4.97, 7.12], [1.4, 5.95, 4.62], [7.41, 5.35, 2.33], [7.79, 7.19, 0.46], [4.73, 6.84, 4.2], [4.8, 2.19, 5.4], [5.66, 4.6, 5.16], [2.19, 6.83, 3.68], [8.44, 7.47, 2.96], [4.59, 3.65, 5.83], [8.18, 7.57, 5.57], [6.82, 4.13, 2.8], [7.56, 4.49, 8.55], [2.96, 4.34, 8.49], [5.47, 3.63, 7.1], [2.95, 5.44, 3.37], [3.89, 5.19, 8.03], [0.23, 5.31, 4.03], [5.34, 7.23, 1.23], [2.31, 4.58, 2.32], [1.61, 0.47, 2.31], [1.5, 1.07, 3.63], [7.63, 3.36, 3.72], [1.5, 4.63, 8.5], [6.84, 1.71, 1.27], [0.64, 2.77, 1.48], [0.58, 1.27, 1.42], [2.24, 6.78, 7.19], [2.13, 8.22, 7.5], [6.24, 4.35, 0.32], [1.38, 6.8, 1.14], [6.67, 3.93, 6.23], [4.1, 6.81, 1.86]]}}, "density": {"method": "It's an input.", "g_per_cm3": 2.9}, "pressure": {"method": "The static pressure at that density, in r²SCAN+rVV10 by our DFT code.", "known_error": "It was within 1.5 GPa of VASP's in 19 films. It depends on the quench, and isn't a prediction of a deposited film's stress.", "caution": "Some of these results are doubtful; see the notes after them.", "gpa": 14.8, "notes_on_the_results": {"caution": ["At this density the quenched network is strongly compressed, so the values below aren't those of a film that is free of stress."]}}, "thermal_conductivity": {"method": "Calculated by the harmonic theory of Allen and Feldman, in r²SCAN+rVV10 without spin, by our plane-wave PAW DFT code. That relaxed the cell's atoms again at its volume, to 0.003 eV/Å, and found its force constants by perturbation theory, at 500 eV and the k-point (¼, ¼, ¼). They were interpolated to 4×4×4 wavevectors. The long-ranged forces of the Born charges are left out in this cell, where the filled and empty levels at that k-point, which may be a defect's, lie within 0.5 eV, and the levels there are smeared by 0.05 eV. A mode's diffusivity sums its couplings to the others by the heat flux, and we gave that sum's delta function a Gaussian's standard deviation of 2.7 meV, which is four spacings of the lower half of the modes. The modes have Bose–Einstein statistics, and the structure is frozen at every temperature. Anharmonicity, the long free paths of sound waves, any electrons' heat and a film's interfaces are left out.", "known_error": "It failed its check, and can read far too low. For 17 films of silicon nitride, silicon and carbon at room temperature, it gave a median 0.7 of the measured value, and 0.4 to 1.0 for eight in ten. It told them apart no better than one constant does. Hydrogenated silicon came out at a third of the measured value, and a bulk diamond-like carbon at under a tenth. Three carbon films read 0.8 to 1.5 at room temperature, and 0.4 to 0.9 at 100 K.", "cautions": ["Some of these results are doubtful; see the notes after them."], "at_300_k_w_per_m_k": 2.08, "along_x_y_and_z_at_300_k_w_per_m_k": [1.98, 1.94, 2.31], "by_temperature_w_per_m_k": {"100 K": 0.472, "150 K": 0.908, "200 K": 1.35, "250 K": 1.74, "300 K": 2.08, "400 K": 2.56, "500 K": 2.87, "600 K": 3.07}, "notes_on_the_results": {"cautions": ["In this cell, halving or doubling the Gaussian changes the value at 300 K by 12%.", "In this cell, halving or doubling the Gaussian changes the value at 100 K by 40%."]}}, "run_times": ["r²SCAN+rVV10 relaxation, perturbation theory and Allen–Feldman sums in our DFT code (100 atoms): 283 s on 16 vCPUs (AMD EPYC)."]}